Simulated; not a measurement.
{"formula": "Ag2SnSbSe4", "space_group": "I4/mmm", "property": "Mössbauer parameters", "of": {"nucleus": "119Sn"}, "method": {"name": "r²SCAN+rVV10", "program": "dft", "known_error": "In our tests its isomer shifts missed 27 measured ones by 0.12 mm/s on average, and its splittings were typically a quarter off, and too large for tin(II)."}, "notes": ["The parameters are for atoms at rest. Velocities are for the γ ray of 23.87 keV. The splitting has the sign of eQVzz, for the excited level's tabulated quadrupole moment Q of −132 mb (Stone, IAEA, INDC(NDS)-0833, 2021).", "The isomer shift is against CaSnO₃ or SnO₂, from the density at the nucleus by a straight line that is fitted to the measured shifts of 27 sites. How well it ranks similar crystals hasn't been tested.", "Spin–orbit coupling is left out, which can move the gradients at and beside Sn and Sb. In our tests it moved some heavy elements' by next to nothing, and Bi's in Bi₂Se₃ by over half."], "structure": {"cell": {"a": 5.713, "c": 11.324}, "sites": [["Ag", "4d", 0, 0.5, 0.25], ["Sn", "2a", 0, 0, 0], ["Sb", "2b", 0, 0, 0.5], ["Se", "4c", 0, 0.5, 0], ["Se", "4e", 0, 0, 0.2525]], "relaxed_in": "r²SCAN+rVV10", "starting_structure": "a calculated one from the Alexandria database"}, "values": {"sites": {"Sn": {"isomer_shift_mm_per_s": 3.15, "quadrupole_splitting_mm_per_s": 0.27, "Vzz_1e21_V_per_m2": -3.26, "asymmetry": 0, "Vzz_axis": "along c (towards a neighbouring Se)"}}}, "ground_state": {"method": "r²SCAN+rVV10", "program": "dft", "energy_above_hull_meV_per_atom": 67, "magnetic_order": "none"}, "notes_on_the_results": {"notes": ["By Löwdin's projections, Sn's valence shell holds 1.72 s and 1.88 p electrons, of which the p orbital along the axis of Vzz holds 0.65 electrons, and the two across it 0.61 each on average. These counts move charge from anions to cations, so they compare only between sites with like neighbours, and to about 0.03 electron. In our tests an imbalance of under 0.2 electron followed the gradient poorly. In a few test crystals an s electron was worth about +3.6 mm/s of shift, and a p electron −0.4.", "The remaining notes are on the crystal's structure and ground state.", "The crystal's relaxation began in space group Pmn2_1 with 16 atoms in the primitive cell, and ended within 0.03 Å of the higher symmetry of space group I4/mmm."]}, "run_times": {"this_property": ["r²SCAN+rVV10 single point with electric field gradients, 2 runs (8 atoms): 12 s (1,024 k-points) and 17 s (2,000 k-points) on 16 vCPUs (AMD EPYC).", "r²SCAN+rVV10 single point (8 atoms, 432 k-points): 29 s on 4 vCPUs (AMD EPYC).", "Together these used 9.7 vCPU-minutes."]}}